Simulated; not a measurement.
{"material": "amorphous Ti₅₇Nb₄₃ oxide", "family": "optical oxide films and glasses", "design": {"base": "Ti", "second": "Nb", "second_percent": 43, "third": null, "third_percent": 0, "fourth": null, "fourth_percent": 0}, "nominal_atomic_percent": {"Nb": 13.37, "O": 68.9, "Ti": 17.73}, "method": "One cell of this glass, which learned potentials quenched from the melt and DFT then relaxed. One cell's values scatter about the glass's. Springs kept the hot anions from pairing. So fast a quench leaves more disorder than a real glass has, and the composition may really crystallise or unmix. VASP then calculated the cells in r²SCAN+rVV10 at one k-point, without spin. A cell counts as relaxed if no force is over 0.15 eV/Å. A learned potential proposes how the ions follow a strain or a field, and directions in which it slides are pinned. That can leave one cell's modulus a fifth too high. The moduli are Voigt's averages, an upper bound. Neighbours are counted within 1.32 times the cation's usual distance to its three nearest anions, and their means are over the cations. The mean bond length averages each kind of bond's median. The formation energy is from the elements' crystals and molecules, whose runs had their own cutoff and k-meshes, with no correction. The electrons' responses are plain r²SCAN's. The spectrum is of independent electrons on a finer mesh, with the empty bands raised by HSE06's shift. Tauc's line is fitted where α is 30,000 to 200,000 per cm, and no gap is given where it ends well below the cells' lowest transitions. The index is at 633 nm, from ε∞ in a finite field, with that spectrum's dispersion.", "check_against_measurements": {"summary": "Against measurements on dense films and bulk glasses of oxides and oxynitrides, this method's mean error, and its root-mean-square error in a change, were: density 1% low and 5% (45 cases); Young's modulus 18% low and 21% (29 cases); index 1% high and 3% (34 cases); dielectric constant κ 3% low and 37% (76 cases); Tauc gap 13% low and 23% (31 cases, and 1 with no value). Over amorphous materials of all sorts, they were 1% high and 2% for 50 bond lengths, and 1% high and 13% for 53 coordination numbers. No formation energy or thermal conductivity was compared.", "properties": {"density": {"bar": "met", "least_change_taken_as_resolved": "12%"}, "Young's modulus": {"bar": "missed, with an error in a change of 21% (23% among films), against a bar of 11% and 64% for predicting no change", "least_change_taken_as_resolved": "26%"}, "refractive index": {"bar": "missed, with an error in a change of 4.1% among films, against a bar of 3.5% and 19% for predicting no change", "least_change_taken_as_resolved": "7%"}, "dielectric constant κ": {"bar": "missed, with an error in a change of 37% (45% among films), against a bar of 15% and 90% for predicting no change", "least_change_taken_as_resolved": "57%"}, "Tauc gap": {"bar": "missed, with an error in a change of 23%, against a bar of 9% and 39% for predicting no change", "least_change_taken_as_resolved": "26%"}, "mean bond length": {"bar": "missed, with an error in a change of 2.7% among films, against a bar of 2% and 22% for predicting no change", "least_change_taken_as_resolved": "4%"}, "mean coordination number": {"bar": "missed, with an error in a change of 13% (15% among films), against a bar of 10% and 69% for predicting no change", "least_change_taken_as_resolved": "17%"}}}, "atoms_in_the_cell": {"Nb": 14, "O": 71, "Ti": 18}, "density_g_per_cm3": 4.015, "youngs_modulus_gpa": 71.756, "mean_coordination": 5.406, "mean_bond_length_angstrom": 1.92, "formation_energy_ev_per_atom": -3.061, "static_dielectric_constant": 25.982, "refractive_index": 2.249, "tauc_gap_ev": 4.238, "bulk_modulus_gpa": 61.366, "shear_modulus_gpa": 27.49, "electronic_dielectric_constant": 4.775, "hse06_gap_between_levels_at_gamma_ev": 4.26, "failures": [], "structure_from_the_learned_potential": {"cubic_cell_side_angstrom": 11.121, "positions_angstrom": {"Nb": [[6.151, 7.263, 1.581], [9.564, 7.298, 5.846], [0.367, 0.521, 2.665], [8.368, 2.108, 1.231], [1.239, 2.639, 6.892], [0.742, 3.757, 2.361], [4.088, 4.616, 2.688], [0.718, 9.139, 7.711], [8.605, 2.265, 6.74], [5.348, 2.564, 10.557], [2.94, 7.123, 0.129], [8.592, 5.718, 8.395], [5.051, 6.277, 9.066], [1.643, 1.844, 10.429]], "O": [[1.057, 7.221, 11.119], [4.02, 3.134, 7.062], [8.845, 8.837, 4.761], [10.69, 7.927, 3.002], [2.299, 0.773, 0.96], [7.765, 7.37, 6.534], [11.058, 9.502, 9.599], [5.137, 5.268, 7.371], [7.03, 6.749, 8.956], [1.537, 2.801, 8.706], [4.645, 10.972, 6.557], [7.073, 9.799, 6.936], [6.622, 10.393, 4.524], [8.647, 9.786, 2.453], [2.931, 6.567, 6.255], [4.091, 1.081, 4.387], [1.859, 4.137, 6.036], [9.301, 6.261, 4.298], [0.828, 7.482, 8.543], [9.853, 5.727, 6.979], [2.693, 0.331, 9.693], [4.376, 4.709, 4.563], [8.377, 4.062, 2.35], [10.396, 1.879, 1.865], [11.12, 8.32, 6.133], [3.222, 6.123, 9.678], [1.609, 2.071, 3.069], [8.291, 3.634, 5.338], [6.156, 9.258, 9.455], [3.41, 9.231, 4.814], [2.096, 4.7, 3.105], [1.211, 3.231, 0.563], [1.873, 1.047, 6.181], [10.738, 10.793, 7.574], [3.564, 2.666, 10.67], [8.085, 6.647, 1.474], [5.702, 5.403, 2.171], [6.532, 2.63, 0.912], [0.243, 10.235, 1.457], [4.563, 7.765, 8.104], [2.17, 8.25, 2.035], [3.432, 8.961, 10.92], [9.92, 8.111, 0.457], [3.291, 5.726, 1.275], [7.809, 4.064, 7.951], [10.377, 0.1, 4.041], [10.7, 5.18, 1.595], [4.126, 10.652, 2.025], [6.708, 9.011, 0.885], [4.127, 2.827, 2.26], [8.97, 3.463, 0.013], [8.416, 0.712, 5.732], [8.029, 1.289, 3.003], [5.341, 0.343, 10.93], [10.721, 3.704, 3.922], [7.034, 7.719, 3.465], [10.516, 2.668, 6.671], [8.83, 1.436, 8.409], [5.783, 1.865, 8.901], [2.441, 9.506, 7.118], [6.539, 2.083, 6.556], [5.273, 6.883, 11.013], [5.322, 7.845, 5.591], [5.565, 4.27, 9.634], [8.162, 0.598, 0.205], [4.672, 7.958, 2.508], [8.41, 10.021, 9.469], [9.536, 5.757, 10.02], [2.092, 10.835, 3.542], [9.293, 7.826, 8.455], [11.073, 1.07, 10.173]], "Ti": [[6.88, 10.308, 10.782], [3.159, 11.056, 5.459], [3.315, 1.141, 2.743], [6.876, 8.525, 5.143], [6.355, 0.185, 6.135], [3.726, 8.114, 6.45], [10.598, 7.709, 9.908], [8.851, 8.059, 2.794], [7.5, 8.731, 8.403], [3.384, 9.219, 2.954], [9.118, 5.098, 0.833], [5.662, 3.317, 7.74], [8.496, 10.952, 3.891], [0.336, 8.411, 1.491], [3.584, 10.765, 11.101], [9.917, 0.053, 9.135], [9.093, 4.408, 3.989], [3.614, 4.814, 6.174]]}}, "structure_relaxed_by_dft": {"cubic_cell_side_angstrom": 11.09, "positions_angstrom": {"Nb": [[6.069, 7.085, 1.582], [9.653, 7.351, 5.589], [0.383, 0.487, 2.655], [8.341, 2.151, 1.325], [1.209, 2.632, 6.842], [0.682, 3.706, 2.303], [3.994, 4.532, 2.704], [0.725, 9.151, 7.673], [8.543, 2.346, 6.804], [5.339, 2.553, 10.572], [2.87, 7.041, 0.092], [8.589, 5.814, 8.181], [5.065, 6.245, 9.022], [1.638, 1.823, 10.37]], "O": [[0.968, 7.185, 0.036], [3.952, 3.119, 7.107], [8.868, 8.994, 5.02], [10.299, 7.983, 2.919], [2.288, 0.737, 0.938], [7.857, 7.106, 6.334], [10.99, 9.485, 9.577], [5.134, 5.238, 7.336], [6.965, 6.809, 8.874], [1.483, 2.775, 8.664], [4.644, 10.908, 6.567], [7.031, 9.679, 6.964], [6.647, 10.361, 4.547], [8.649, 10.038, 2.488], [2.978, 6.565, 6.231], [4.08, 1.076, 4.381], [1.824, 4.149, 5.999], [9.551, 6.064, 4.273], [0.778, 7.454, 8.548], [9.978, 5.871, 6.985], [2.671, 0.283, 9.633], [4.338, 4.608, 4.564], [8.367, 4.084, 2.279], [10.419, 1.857, 1.817], [0.148, 8.292, 6.091], [3.178, 6.116, 9.6], [1.624, 2.022, 3.029], [8.253, 3.625, 5.336], [6.056, 9.315, 9.552], [3.408, 9.202, 4.821], [2.052, 4.638, 3.097], [1.228, 3.208, 0.53], [1.852, 1.036, 6.151], [10.736, 10.781, 7.544], [3.543, 2.615, 10.605], [7.914, 6.486, 1.175], [5.657, 5.338, 2.242], [6.515, 2.682, 0.957], [0.315, 10.106, 1.482], [4.57, 7.776, 8.105], [2.092, 8.068, 2.2], [3.307, 8.899, 10.978], [9.784, 8.17, 0.477], [3.274, 5.67, 1.259], [7.79, 4.102, 7.882], [10.42, 0.188, 4.105], [10.694, 5.163, 1.541], [4.097, 10.565, 2.03], [6.939, 8.9, 0.927], [4.098, 2.777, 2.197], [8.991, 3.412, 11.064], [8.375, 0.725, 5.841], [8.105, 1.455, 3.144], [5.297, 0.374, 10.989], [10.666, 3.514, 3.865], [7.239, 7.735, 3.312], [10.462, 2.673, 6.639], [8.829, 1.476, 8.457], [5.852, 1.868, 8.935], [2.468, 9.474, 7.144], [6.479, 2.075, 6.57], [5.194, 6.897, 10.983], [5.379, 7.841, 5.552], [5.511, 4.287, 9.64], [8.082, 0.615, 0.344], [4.702, 7.959, 2.54], [8.329, 10.078, 9.533], [9.484, 5.814, 9.886], [2.089, 10.774, 3.529], [9.188, 7.916, 8.452], [11.035, 1.032, 10.183]], "Ti": [[6.865, 10.307, 10.864], [3.175, 11.025, 5.474], [3.313, 1.092, 2.731], [6.974, 8.428, 5.059], [6.377, 0.138, 6.164], [3.79, 8.108, 6.442], [10.54, 7.689, 9.82], [8.665, 8.316, 2.049], [7.41, 8.766, 8.496], [3.344, 9.144, 2.97], [9.114, 5.062, 0.692], [5.618, 3.3, 7.74], [8.534, 11.023, 4.018], [0.329, 8.302, 1.577], [3.548, 10.713, 11.06], [9.889, 0.063, 9.121], [9.082, 4.32, 3.951], [3.572, 4.795, 6.171]]}}, "run_times": ["melt and quench on the learned potential PET-MAD-S 1.6 (with VASP's single points, to correct its pressure), 6 runs (96 to 103 atoms): 5,205 to 5,904 s each on 4 vCPUs (AMD EPYC).", "r²SCAN+rVV10 relaxation in VASP, 6 runs (96 to 103 atoms): 437 to 1,441 s each on 16 vCPUs (AMD EPYC, Intel Xeon).", "r²SCAN response to a field in VASP, 4 runs (96 to 103 atoms): 1,576 to 2,802 s each on 16 vCPUs (AMD EPYC, Intel Xeon).", "r²SCAN+rVV10 force constants in VASP, 4 runs (96 to 103 atoms): 619 to 1,651 s each on 16 vCPUs (AMD EPYC, Intel Xeon).", "r²SCAN+rVV10 elastic constants in VASP, 5 runs (103 atoms): 1,748 to 3,367 s each on 16 vCPUs (AMD EPYC).", "HSE06 levels in VASP, 4 runs (96 to 103 atoms): 172 to 397 s each on 16 vCPUs (AMD EPYC, Intel Xeon).", "r²SCAN optical spectrum in VASP, 4 runs (96 to 103 atoms): 699 to 1,243 s each on 16 vCPUs (AMD EPYC, Intel Xeon).", "r²SCAN+rVV10 elastic constants in VASP, with no result: 960 s on 16 vCPUs (AMD EPYC)."]}